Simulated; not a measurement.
{"formula": "Tl2MnIn2Cl6", "space_group": "C2/m", "property": "electric field gradients and quadrupole couplings", "method": {"name": "r²SCAN+U+rVV10 (U = 1.7 eV on Mn)", "program": "dft", "known_error": "In our tests on 74 crystals, none a known magnet or with a U, 83 quadrupole couplings lay typically 10% from the measured ones, but small ones can be far off, and in four salts with nearly degenerate d orbitals Fe's Mössbauer splittings were mostly 1.6 to 3 times too large."}, "notes": ["The gradients are for atoms at rest. Vzz is the tensor's principal value of largest size. A coupling is the size of eQVzz/h, for the isotope's tabulated quadrupole moment Q (Stone, IAEA, INDC(NDS)-0833, 2021). A site's number counts its element's sites in the structure's order.", "Spin–orbit coupling is left out, which can move the gradients at and beside Tl and In. In our tests it moved some heavy elements' by next to nothing, and Bi's in Bi₂Se₃ by over half.", "We haven't compared a gradient at Tl with measurement, so the known error doesn't cover it.", "The gradients are those of the magnetic state, whose order, uneven filling of the orbitals or slight distortion can give a site a gradient or an asymmetry that the structure's symmetry forbids. Where it makes a site's atoms differ, the largest is given. An NQR line leaves out the hyperfine field of that order, which would split it.", "The remaining notes are on the crystal's structure and ground state.", "In our tests on five chlorides and bromides, the gap in r²SCAN with a U was up to 1.5 eV too narrow.", "r²SCAN+U+rVV10 can choose the wrong magnetic order, or give one to a crystal that really has none."], "caution": "Some of these results are doubtful; see the notes after them.", "values": {"sites": {"Tl": {"Vzz_1e21_V_per_m2": 5.82, "asymmetry": 0.11}, "Mn": {"Vzz_1e21_V_per_m2": -0.32, "asymmetry": 0.13, "isotope": "55Mn", "quadrupole_coupling_size_MHz": 2.55, "highest_NQR_line_MHz": 0.762}, "In": {"Vzz_1e21_V_per_m2": 5.82, "asymmetry": 0.96, "isotope": "115In", "quadrupole_coupling_size_MHz": 109, "highest_NQR_line_MHz": 16.7}, "Cl1": {"Vzz_1e21_V_per_m2": 2.64, "asymmetry": 0.63, "Vzz_axis": "towards a neighbouring Mn", "isotope": "35Cl", "quadrupole_coupling_size_MHz": 5.22, "highest_NQR_line_MHz": 2.78}, "Cl2": {"Vzz_1e21_V_per_m2": 3.05, "asymmetry": 0.87, "Vzz_axis": "towards a neighbouring Mn", "isotope": "35Cl", "quadrupole_coupling_size_MHz": 6.03, "highest_NQR_line_MHz": 3.37}}}, "structure": {"cell": {"a": 8.2, "b": 11.595, "c": 7.258, "beta": 104.96}, "sites": [["Tl", "4g", 0, 0.2017, 0], ["Mn", "2c", 0, 0, 0.5], ["In", "4h", 0, 0.3562, 0.5], ["Cl", "4i", 0.1645, 0, 0.2437], ["Cl", "8j", 0.1952, 0.1549, 0.6887]], "relaxed_in": "r²SCAN+U+rVV10 (U = 1.7 eV on Mn)", "starting_structure": "a calculated one from the Alexandria database"}, "ground_state": {"method": "r²SCAN+U+rVV10", "program": "dft", "energy_above_hull_meV_per_atom": 68, "magnetic_order": "antiferromagnetic"}, "notes_on_the_results": {"notes": ["By Löwdin's projections, Cl1's p orbital along the axis of Vzz holds 1.85 electrons, and the two across it 1.83 each on average; Cl2's p orbital along the axis of Vzz holds 1.83 electrons, and the two across it 1.83 each on average. These counts move charge from anions to cations, so they compare only between sites with like neighbours, and to about 0.03 electron. In our tests an imbalance of under 0.2 electron followed the gradient poorly.", "Where the asymmetry is near 1, Vzz's sign and axis say little.", "The remaining notes are on the crystal's structure and ground state.", "The spins lie 7.1 Å or more apart and hardly couple, so they would be paramagnetic at all but the lowest temperatures."]}, "run_times": {"this_property": ["r²SCAN+U+rVV10 single point with electric field gradients (22 atoms, 64 k-points, spin-polarised): 45 s on 16 vCPUs (AMD EPYC).", "r²SCAN+U+rVV10 single point (22 atoms, 64 k-points, spin-polarised): 78 s on 16 vCPUs (Intel Xeon).", "Together these used 33 vCPU-minutes."]}}